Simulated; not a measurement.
{"formula": "BiZnO2F", "space_group": "P4mm", "property": "relaxed structure and formation energy", "method": {"name": "r²SCAN+rVV10", "program": "dft", "known_error": "On layered crystals in our tests, it missed measured formation enthalpies by 0.08 eV per atom and volumes by 1.9% on average. Its competing phases and elements may have used any of our builds. Put on one zero, their energies agreed within 0.13 meV per atom in nine of ten, but about one magnetic run in fifty ended in another state."}, "notes": ["A learned potential took the relaxation's first steps, and DFT finished it. No distortion of lower symmetry was looked for, except any that an order of spins or orbitals brings, so the crystal may be unstable against one.", "The values with spin–orbit coupling rest on a further run, with no atom moved. All the others leave it out. In our tests on four compounds of Pb, formation energies lay 0.12 eV per atom below measured enthalpies on average without the coupling, and 0.03 below with it.", "The hull is built from a list of measured and predicted phases of these elements, in the same method. Most of those were relaxed by a learned potential and then loosely by DFT, which in a few left the potential's cell as it was.", "Without spin–orbit coupling, which lowers free atoms of Tl, Pb, Bi and Po, the cohesive energy is too high.", "Our list of phases has no other structure of this formula, so none was compared.", "The gap of an oxide of Zn, Cd, In or tetravalent Sn in r²SCAN+rVV10 is often half the real one.", "With spin–orbit coupling a gap in r²SCAN+rVV10 is usually too narrow, so it needn't be nearer the real one than the gap without."], "values": {"formation_energy_eV_per_atom": -1.837, "energy_above_hull_meV_per_atom": 36, "cohesive_energy_eV_per_atom": 4.0, "band_gap_eV": 1.41, "gap_is_direct": false, "least_direct_gap_eV": 2.87, "density_g_per_cm3": 7.64, "volume_Å3_per_atom": 14.13, "magnetic_order": "none", "formation_energy_with_spin_orbit_eV_per_atom": -1.753, "band_gap_with_spin_orbit_eV": 1.22, "least_direct_gap_with_spin_orbit_eV": 2.61, "dimensions_of_bonding": 2, "is_polar": true, "nearest_neighbours_Å": {"Zn–F": 1.94, "Zn–O": 2.03, "Bi–O": 2.23}, "neighbours": {"Bi": "4 O at 2.23 Å and 4 F at 2.90 Å", "Zn": "1 F at 1.94 Å and 4 O at 2.03 Å [ZnFO₄ square pyramid]", "O": "2 Zn at 2.03 Å and 2 Bi at 2.23 Å", "F": "1 Zn at 1.94 Å and 4 Bi at 2.90 Å"}, "shortest_distances_of_other_pairs_Å": {"Bi–Zn": 3.27, "Bi–Bi": 3.81, "Zn–Zn": 3.81}, "lowest_mixture_of_other_formulas": [{"formula": "BiOF", "space_group": "P4/nmm", "share_of_atoms": 0.6, "formation_energy_eV_per_atom": -2.012, "structure_is_from": "the Materials Project"}, {"formula": "ZnO", "space_group": "P6_3mc", "share_of_atoms": 0.4, "formation_energy_eV_per_atom": -1.665, "structure_is_from": "the Materials Project"}], "energy_above_that_mixture_meV_per_atom": 36}, "structure": {"cell": {"a": 3.814, "c": 4.858}, "sites": [["Bi", "1a", 0, 0, 0], ["Zn", "1b", 0.5, 0.5, 0.3815], ["O", "2c", 0.5, 0, 0.2386], ["F", "1b", 0.5, 0.5, 0.7811]], "relaxed_in": "r²SCAN+rVV10", "before_relaxation": {"source": "a calculated one from the Open Quantum Materials Database", "space_group": "P4mm", "cell": {"a": 3.819, "c": 4.762}, "sites": [["Bi", "1a", 0, 0, 0], ["Zn", "1b", 0.5, 0.5, 0.3906], ["O", "2c", 0.5, 0, 0.2485], ["F", "1b", 0.5, 0.5, 0.8016]]}}, "notes_on_the_results": {"notes": ["Through its 4 O and 4 F, Bi shares faces with 4 Bi, edges with 4 Zn, and corners with 4 Bi and 4 Zn. Through its 4 O and 1 F, Zn shares edges with 4 Bi, and corners with 4 Bi and 4 Zn (Zn–O–Zn 140°).", "The strongest bonds, judged by their lengths, form layers, and the shortest contact between those is Bi–F at 2.90 Å. The longer bonds between the layers would make it count as three-dimensional if all were about 0.1 Å shorter, so calling it layered says little about how firmly the layers hold.", "The formation energy is relative to rhombohedral Bi, hcp Zn, O₂ molecules and F₂ molecules.", "No moments survive from a start with parallel spins.", "The band gap is indirect, from M to Z. The least direct gap lies at Z."]}, "run_times": {"relaxation_and_ground_state": ["The learned potential PET-MAD, first guess at the structure, which DFT may not use (5 atoms): 15 s on 4 vCPUs (AMD EPYC).", "r²SCAN+rVV10 single point, 2 runs (5 atoms): 7 s (100 k-points) and 10 s (150 k-points, spin-polarised) on 4 vCPUs (AMD EPYC).", "r²SCAN+rVV10 relaxation, 2 runs (5 atoms): 6 s (490 k-points, 2 steps) and 12 s (150 k-points, 8 steps) on 4 vCPUs (AMD EPYC).", "r²SCAN+rVV10 single point with band energies, 2 runs (5 atoms, 150 k-points): 7 s (bands at 19 k-points) and 11 s (bands at 98 k-points) on 4 vCPUs (AMD EPYC).", "r²SCAN+rVV10+SOC single point with band energies (5 atoms, 100 k-points, bands at 11 k-points): 12 s on 4 vCPUs (AMD EPYC).", "r²SCAN+rVV10+SOC single point with band energies (5 atoms, 100 k-points, with a search for the band edges over many further k-points): 4 s on 16 vCPUs (AMD EPYC).", "Together these used 6.4 vCPU-minutes."]}}